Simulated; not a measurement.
{"formula": "ZrWFe4", "space_group": "F-43m", "property": "orbital make-up of the electronic states", "method": {"name": "r²SCAN, with Löwdin's projections of the states", "program": "our DFT code", "known_error": "In our tests on 61 crystals, our DFT code and VASP agreed within 0.05 eV on a centre and 1 point on a share nine times in ten, but another choice of orbitals often changes a share by 10 to 60% of itself, and typically moves a centre by 0.1 eV, or by 0.3 for an early metal's d and 0.7 for a metal's p."}, "notes": ["Our DFT code projects the states on free atoms' orbitals, made orthogonal by Löwdin's method, and our own script averages over energy, so counts and shares are approximate.", "A shell's centre is the mean energy of the middle 80% of its filled states, over all its element's atoms, and its marks are the means around their 10% and 90% points. Its count includes its share of the bonds, so a formally empty shell has one too.", "Energies are from the Fermi level, and states are counted down to −12 eV, or −17 for Zr 4d and W 5d. A shell may have gaps between its marks, so its centre is a mean and needn't be a level. Weight in a distant band can pull a mark far out, and the centre too.", "Densities of states are of both spins, and are converged to about 5%, except beside narrow peaks and in dips. Those at the Fermi level are averaged over about 0.1 eV, so beside a steep edge they take in its tail.", "The rest of the states lies in shells that aren't named, such as most elements' outer s, or in no orbital, as between the atoms. Most metals' empty p shells aren't projected on, so their neighbours' counts and shares take in part of that weight.", "These states are calculated without spin–orbit coupling, which would split W 5d.", "The remaining notes are on the crystal's structure and ground state.", "r²SCAN puts the magnetic metals Cr, Fe and Co too low in energy beside many of their compounds, so one that has been made can seem unstable, most of all where that element is among its competing phases.", "r²SCAN can give a metal moments that are too large, or that the real one lacks, and can choose the wrong order."], "values": {"filled_shells": {"Zr 4d": {"electrons_per_atom": 3.2, "centre_eV": -2.35, "lower_mark_eV": -4.8, "upper_mark_eV": -0.5}, "W 5d": {"electrons_per_atom": 5.1, "centre_eV": -2.05, "lower_mark_eV": -4.4, "upper_mark_eV": -0.2}, "Fe 3d": {"electrons_per_atom": 6.7, "centre_eV": -2.58, "lower_mark_eV": -4.4, "upper_mark_eV": -0.9}}, "states_at_the_fermi_level_per_eV_per_atom": 0.94, "mean_states_per_eV_per_atom_in_ranges_from_the_fermi_level": {"−1.5 to 0 eV": 1.27, "−0.3 to 0 eV": 1.04, "0 to 0.3 eV": 0.74, "0 to 1.5 eV": 0.88}, "shares_at_the_fermi_level_percent": {"Fe 3d": 41, "W 5d": 36, "Zr 4d": 14, "the rest": 9}, "states_at_the_fermi_level_per_eV_per_atom_of_its_element": {"Zr 4d": 0.77, "W 5d": 2.06, "Fe 3d": 0.58}}, "structure": {"cell": {"a": 6.929}, "sites": [["Zr", "4a", 0, 0, 0], ["W", "4c", 0.25, 0.25, 0.25], ["Fe", "16e", 0.6243, 0.6243, 0.6243]], "relaxed_in": "r²SCAN", "starting_structure": "a calculated one from the Alexandria database"}, "ground_state": {"method": "r²SCAN", "program": "our DFT code", "energy_above_hull_meV_per_atom": 159, "magnetic_order": "ferromagnetic"}, "notes_on_the_results": {"notes": ["Within 1.5 eV of the Fermi level the density of states, per eV and atom and averaged over about 0.1 eV, is highest (2.12) at −1.20 eV. It stays above half of that from −2.53 to −0.78 eV, which reaches beyond those 1.5 eV. Within 1.5 eV of the Fermi level it is lowest (0.48) at −0.55 eV."]}, "run_times": {"this_property": ["Our DFT code, r²SCAN single point with density of states (6 atoms, 9×9×9 k-mesh, 16×16×16 k-mesh for the density of states, spin-polarised): 74 s on 4 vCPUs (Intel Xeon)."]}}